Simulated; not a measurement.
{"formula": "Am2Ge2O7", "space_group": "Fd-3m", "property": "magnetic ground state among collinear orders", "method": {"name": "r²SCAN", "program": "dft", "known_error": "On compounds of Ce, Yb and the actinides in our tests, it told rightly whether a magnet has a net moment or is an antiferromagnet in 29 of 41, and gave moments to 30 of 43 that have no magnetic order."}, "notes": ["The moments are spins alone, and a site's is that within a sphere whose radius is about 0.4 of its atom's shortest bond.", "A label such as O1 counts that element's sites, in the structure's order.", "The values with spin–orbit coupling rest on a further run, with no atom moved and the spins started along c. All the others leave it out.", "Nearly all the compounds of Am from which the hull is built are copies of like elements' compounds, so a missing competing phase is likelier than usual.", "A partly filled 5f shell has several states in r²SCAN, and a calculation can end in one that is up to 0.1 eV per atom above the lowest, with another gap and another ranking of the magnetic orders. In our tests against measurement, r²SCAN bound trivalent americium too weakly, by about 0.8 eV for each Am atom, and tetravalent by 0.4. So it can make americium divalent where it really isn't.", "The moments on americium are the spins alone, without the orbital moment. In trivalent americium, the usual kind, the orbital moment cancels the spin, so americium may really have no moment.", "r²SCAN puts the filled 5f levels of americium too high and the empty ones too low, so the real gap may be much wider than r²SCAN's, as it was by 1.5 to 2 eV in our tests of three dioxides.", "The ground state's two gaps alone don't show whether spin–orbit coupling has inverted the bands.", "With spin–orbit coupling a gap in r²SCAN is usually too narrow, unless the bands are inverted, so it needn't be nearer the real one than the gap without."], "caution": "Some of these results are doubtful; see the notes after them.", "values": {"magnetic_order": "ferromagnetic", "kind_of_order_is_decided_in_this_method": true, "net_moment_μB_per_formula_unit": 12.0, "magnetisation_T": 1.08, "site_moments_μB": {"Am": 5.24, "O1": -0.06}, "with_spin_orbit": {"sizes_of_spin_moments_μB": {"Am": 5.07}, "net_spin_moment_μB_per_formula_unit": 11.69}, "without_it_on_the_same_k_points": {"sizes_of_spin_moments_μB": {"Am": 5.24}, "net_spin_moment_μB_per_formula_unit": 12.0}, "list_of_orders": [{"order": "parallel spins", "energy_meV_per_magnetic_atom": 0}, {"order": "spins opposed in 1/4 of the Am–Am pairs at 3.57 Å and half at 6.19 Å", "energy_meV_per_magnetic_atom": 8.1}, {"order": "spins opposed in 1/3 of the Am–Am pairs at 3.57 Å and 2/3 at 6.19 Å", "energy_meV_per_magnetic_atom": 11.1}, {"order": "spins opposed in 2/3 of the Am–Am pairs at 3.57 Å and 2/3 at 6.19 Å", "energy_meV_per_magnetic_atom": 22}]}, "structure": {"origin_choice": 2, "cell": {"a": 10.105}, "sites": [["Am", "16c", 0, 0, 0], ["Ge", "16d", 0.5, 0.5, 0.5], ["O", "8a", 0.125, 0.125, 0.125], ["O", "48f", 0.4267, 0.125, 0.125]], "relaxed_in": "r²SCAN", "starting_structure": "a guess, made by putting other elements into another crystal's structure, with its cell estimated from like compounds, by learned potentials and a fit to DFT's volumes"}, "ground_state": {"method": "r²SCAN", "program": "dft", "energy_above_hull_meV_per_atom": 0}, "notes_on_the_results": {"notes": ["By their coarse meshes of k-points, the list's energies can be several meV off.", "This is the lowest state found from five collinear starts. The list's distances and energies, per Am, are from rougher runs with fewer k-points, on the structure relaxed from parallel spins. With the two compared states relaxed and with the full k-points, the best other state lies 7.9 meV per Am higher. The list leaves out further states, from +23 up."]}}